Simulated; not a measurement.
{"formula": "Cu2PuO2(PO4)2", "space_group": "C2/m", "property": "electric field gradients and quadrupole couplings", "method": {"name": "r²SCAN+U (U = 3 eV on Cu)", "program": "dft", "known_error": "In our tests on 74 crystals, none a known magnet or with a U, 83 quadrupole couplings lay typically 10% from the measured ones, but small ones can be far off, and in four salts with nearly degenerate d orbitals Fe's Mössbauer splittings were mostly 1.6 to 3 times too large."}, "notes": ["The gradients are for atoms at rest. Vzz is the tensor's principal value of largest size. A coupling is the size of eQVzz/h, for the isotope's tabulated quadrupole moment Q (Stone, IAEA, INDC(NDS)-0833, 2021). A site's number counts its element's sites in the structure's order.", "Spin–orbit coupling is left out, which can move the gradients at and beside Pu. In our tests it moved some heavy elements' by next to nothing, and Bi's in Bi₂Se₃ by over half.", "The gradients are those of the magnetic state, whose order, uneven filling of the orbitals or slight distortion can give a site a gradient or an asymmetry that the structure's symmetry forbids. Where it makes a site's atoms differ, the largest is given. An NQR line leaves out the hyperfine field of that order, which would split it.", "The remaining notes are on the crystal's structure and ground state.", "A partly filled 5f shell has several states in r²SCAN, and a calculation can end in one that is up to 0.1 eV per atom above the lowest, with another gap and another ranking of the magnetic orders.", "r²SCAN puts the filled 5f levels of plutonium too high and the empty ones too low, so the real gap may be much wider than r²SCAN's, as it was by 1.5 to 2 eV in our tests of three dioxides.", "r²SCAN+U can choose the wrong magnetic order, or give one to a crystal that really has none."], "caution": "Some of these results are doubtful; see the notes after them.", "structure": {"cell": {"a": 14.091, "b": 5.763, "c": 5.035, "beta": 106.64}, "sites": [["Cu", "4e", 0.25, 0.25, 0], ["Pu", "2c", 0, 0, 0.5], ["P", "4i", 0.3491, 0, 0.5786], ["O", "4i", 0.0879, 0, 0.8297], ["O", "4i", 0.2799, 0, 0.2732], ["O", "4i", 0.2804, 0, 0.7734], ["O", "8j", 0.0898, 0.2803, 0.3687]], "relaxed_in": "r²SCAN+U (U = 3 eV on Cu)", "starting_structure": "a guess, made by putting other elements into another crystal's structure, and relaxing or resizing it with learned potentials"}, "values": {"sites": {"Cu": {"Vzz_1e21_V_per_m2": -14.8, "asymmetry": 0.15, "Vzz_axis": "at 89° to its shortest bond (to O)", "isotope": "63Cu", "quadrupole_coupling_size_MHz": 78.7, "highest_NQR_line_MHz": 39.5}, "Pu": {"Vzz_1e21_V_per_m2": null}, "P": {"Vzz_1e21_V_per_m2": -2.57, "asymmetry": 0.61}, "O1": {"Vzz_1e21_V_per_m2": 3.31, "asymmetry": 0.15, "isotope": "17O", "quadrupole_coupling_size_MHz": 2.05, "highest_NQR_line_MHz": 0.613}, "O2": {"Vzz_1e21_V_per_m2": -9.76, "asymmetry": 0.89, "isotope": "17O", "quadrupole_coupling_size_MHz": 6.04, "highest_NQR_line_MHz": 1.63}, "O3": {"Vzz_1e21_V_per_m2": -9.77, "asymmetry": 0.91, "isotope": "17O", "quadrupole_coupling_size_MHz": 6.05, "highest_NQR_line_MHz": 1.62}, "O4": {"Vzz_1e21_V_per_m2": 8.81, "asymmetry": 0.16, "isotope": "17O", "quadrupole_coupling_size_MHz": 5.45, "highest_NQR_line_MHz": 1.63}}}, "ground_state": {"method": "r²SCAN+U", "program": "dft", "energy_above_hull_meV_per_atom": 0, "magnetic_order": "antiferromagnetic"}, "notes_on_the_results": {"notes": ["In 10²¹ V/m², Vzz comes out as +133 (asymmetry 0.13) at Pu. That isn't given as a value, since the f shell may be partly filled, and this calculation can't be relied on for which of its orbitals are filled.", "Among the atoms of Cu, Vzz lies along 2 different directions.", "By Löwdin's projections, Cu's d orbitals hold 9.23 electrons, and dxy + dx²−y² − (dxz + dyz)/2 − dz² is −0.69, with z along the axis of Vzz. These counts move charge from anions to cations, so they compare only between sites with like neighbours, and to about 0.03 electron. A positive imbalance makes Vzz more positive, but uneven p orbitals, which aren't counted, often outweigh it.", "Where the asymmetry is near 1, Vzz's sign and axis say little.", "The remaining notes are on the crystal's structure and ground state.", "The ground state's moments on plutonium are the spins alone, without the orbital moments that spin–orbit coupling brings. The real moments on plutonium, and their order, may be quite different, or they may vanish.", "The electrons with a U may settle in several states, and this is the lowest that a search found in this cell."]}, "run_times": {"this_property": ["r²SCAN+U single point with electric field gradients (30 atoms, 120 k-points, spin-polarised): 3.3 min on 16 vCPUs (Intel Xeon).", "r²SCAN+U single point (30 atoms, 120 k-points, spin-polarised): 3.4 min on 16 vCPUs (Intel Xeon).", "Together these used 1.8 vCPU-hours."]}}